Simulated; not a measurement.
{"formula": "Cu2ZnGeSe4", "space_group": "I-4", "property": "the gap and the moments in a hybrid functional", "method": {"name": "a hybrid functional, starting from the crystal as relaxed in r²SCAN", "program": "dft", "settings": {"hybrid": "B3LYP"}, "run_in": "B3LYP", "as_run": ["The DFT code calculated the crystal as relaxed in r²SCAN, with no atom moved, in B3LYP, which has 20% exact exchange at every range, with parameters fitted to molecules."], "in_general": "Bands and any moments are made self-consistent in the hybrid from the ground state's magnetic order, with atoms held and without spin–orbit coupling. The less a crystal screens, the more exact exchange it needs. In our tests against 125 nonmagnetic solids' measured gaps, HSE06 was mostly nearer where PBE0 gave under 5 eV, which averaged 0.5 too wide. PBE0 was nearer above. Beyond 6.5 eV both fell short. The DFT code gives the levels and the moments, and our own scripts find the band edges among them."}, "notes": ["The DFT code calculated the crystal as relaxed in r²SCAN, with no atom moved, in B3LYP, which has 20% exact exchange at every range, with parameters fitted to molecules."], "values": {"band_gap_by_B3LYP_in_eV": 1.26}, "structure": {"cell": {"a": 5.599, "c": 11.109}, "sites": [["Cu", "2a", 0, 0, 0], ["Cu", "2c", 0, 0.5, 0.25], ["Zn", "2b", 0, 0, 0.5], ["Ge", "2d", 0, 0.5, 0.75], ["Se", "8g", 0.2462, 0.2452, 0.1256]], "relaxed_in": "r²SCAN", "starting_structure": "a calculated one from the Open Quantum Materials Database"}, "notes_on_the_results": {"notes": ["Band gap (B3LYP): 1.26 eV, direct, at Γ. r²SCAN's own gap is 0.31 eV, and direct."]}, "run_times": {"this_calculation": ["B3LYP single point (8 atoms, 5×5×5 k-mesh): 22 s on 16 vCPUs (AMD EPYC).", "B3LYP single point with band energies (8 atoms, 5×5×5 k-mesh, bands at 1 k-point): 42 s on 16 vCPUs (AMD EPYC).", "Together these used 17 vCPU-minutes."]}}